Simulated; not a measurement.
{"formula": "Ta2NiSe7", "space_group": "C2/m", "property": "Bader charges", "method": {"name": "r²SCAN+rVV10, with Bader's analysis of the density", "program": "our DFT code", "known_error": "In our tests on over 100 crystals, our DFT code's and VASP's mean charges of an element differed by 0.01 e in the median, and by about 0.3 e at most, in perchlorates, where our DFT code's match a calculation with all the electrons."}, "notes": ["Sites are numbered by element in the order of the structure's list, and are given only where an element's atoms differ by 0.05 e or more.", "A Bader charge is not an oxidation state: in a salt it's usually smaller, and in an alloy it also counts how the atoms share the space.", "Our own script averages the atoms' charges, and gives any maximum of the density on a bond between two like atoms of a non-metal or metalloid to those atoms.", "Electrons between the atoms, as in an electride, count as an atom's unless the density has a maximum there.", "The values leave out spin–orbit coupling."], "values": {"mean_charges_e": {"Ni": 0.37, "Ta": 1.84, "Se": -0.58}, "charges_of_unlike_sites_e": {"Se1": -0.5, "Se2": -0.39, "Se3": -0.84, "Se4": -0.34, "Se5": -0.74, "Se6": -0.71, "Se7": -0.53}, "mean_basin_volumes_Å3": {"Ni": 10.9, "Ta": 12.8, "Se": 25.6}}, "structure": {"cell": {"a": 13.997, "b": 3.495, "c": 18.633, "beta": 108.59}, "sites": [["Ni", "4i", 0.1896, 0, 0.2112], ["Ta", "4i", 0.2723, 0, 0.9106], ["Ta", "4i", 0.3477, 0, 0.6012], ["Se", "4i", 0.0223, 0, 0.4178], ["Se", "4i", 0.0668, 0, 0.2943], ["Se", "4i", 0.1353, 0, 0.9879], ["Se", "4i", 0.2394, 0, 0.7004], ["Se", "4i", 0.3002, 0, 0.4465], ["Se", "4i", 0.3429, 0, 0.1727], ["Se", "4i", 0.4161, 0, 0.8607]], "relaxed_in": "r²SCAN+rVV10", "starting_structure": "a calculated one from the Materials Project"}, "ground_state": {"method": "r²SCAN+rVV10", "program": "our DFT code", "energy_above_hull_meV_per_atom": 10, "magnetic_order": "none"}, "run_times": {"this_property": ["Our DFT code, r²SCAN+rVV10 single point with Bader charges (20 atoms, 216 k-points): 45 s on 16 vCPUs (AMD EPYC)."]}}